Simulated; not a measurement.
{"formula": "Ba8Pd2Ag", "space_group": "C2/m", "property": "orbital make-up of the electronic states", "method": {"name": "r²SCAN, with Löwdin's projections of the states", "program": "our DFT code", "known_error": "In our tests on 61 crystals, our DFT code and VASP agreed within 0.05 eV on a centre and 1 point on a share nine times in ten, but another choice of orbitals often changes a share by 10 to 60% of itself, and typically moves a centre by 0.1 eV, or by 0.3 for an early metal's d and 0.7 for a metal's p."}, "notes": ["Our DFT code projects the states on free atoms' orbitals, made orthogonal by Löwdin's method, and our own script averages over energy, so counts and shares are approximate."], "caution": "Some of these results are doubtful; see the notes after them.", "structure": {"cell": {"a": 14.626, "b": 11.367, "c": 6.784, "beta": 91.87}, "sites": [["Ba", "4i", 0.1779, 0, 0.7293], ["Ba", "4i", 0.3939, 0, 0.255], ["Ba", "8j", 0.1124, 0.2267, 0.2376], ["Pd", "4i", 0.3902, 0, 0.7556], ["Ag", "2a", 0, 0, 0]], "relaxed_in": "r²SCAN", "starting_structure": "a calculated one from the Alexandria database"}, "values": {"filled_shells": null, "shares_at_the_fermi_level_percent": null}, "ground_state": {"method": "r²SCAN", "program": "our DFT code", "energy_above_hull_meV_per_atom": 59, "magnetic_order": "ferromagnetic", "kind_of_order_is_decided_in_this_method": false}, "notes_on_the_results": {"notes": ["A run for this analysis departs from the ground state's: a moment differs by 0.70 μB. So one of the two isn't converged, or they are in different states. For that reason its figures, which follow, don't count as the crystal's values. Filled states per atom, of the shells that this analysis covers, with their centre, and in brackets their mean energies around the 10% and the 90% mark: Ba 5p, 6.0 electrons at −14.59 eV (−14.82 to −14.29); Pd 4d, 9.7 electrons at −2.92 eV (−3.08 to −2.73); Ag 4d, 9.9 electrons at −5.09 eV (−5.16 to −5.00). Energies are from the Fermi level, and states are counted down to −12 eV, or −17 for Ba 5p. A shell may have gaps between its marks, and a little weight in a distant band can pull either one far out.", "A run for this analysis departs from the ground state's: a moment differs by 0.70 μB. So one of the two isn't converged, or they are in different states. For that reason its figures, which follow, don't count as the crystal's values. States at the Fermi level, per eV and per atom of each element: Ba 5d 0.695, Pd 4d 0.048 and Ag 4d 0.026. So the states there are 76% Ba 5d, 1% Pd 4d and 22% in other orbitals. The d shell of Ba is wide enough to take in part of its neighbours' states, so its share can be too high. All the states, of both spins, per eV and atom: 0.665 at the Fermi level. Below it they average 0.763 over 0.3 eV and 0.667 over 1.5 eV, and above it 0.779 and 1.570. Within 1.5 eV of the Fermi level, and averaged over about 0.1 eV, that density is highest (2.02) at +1.05 eV. Unaveraged, it is under 0.002, as in a gap or a very light band, from about −1.62 to −1.32 eV.", "The remaining notes are on the crystal's structure and ground state.", "The magnetic order is undecided, since no order with opposed spins was tried. DFT often gives a metal weak moments that the real one lacks, so this one's may not be real."]}, "run_times": {"this_property": ["Our DFT code, r²SCAN single point with density of states, 4 runs (11 atoms, 640-point k-mesh for the density of states, spin-polarised): from 4.6 min (96 k-points) to 10 min (288 k-points) on 16 vCPUs (AMD EPYC), summing to 27 min.", "Of these, the runs added for the analysis of the shells (methods run: r²SCAN) used 4.2 vCPU-hours.", "Of these, the runs added for the analysis of the Fermi level (methods run: r²SCAN) used 3.0 vCPU-hours.", "A calculation may also rest on runs that weren't added for it."]}}